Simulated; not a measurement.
{"formula": "TlBe2NpCl8", "space_group": "R-3", "property": "refractive index and optical absorption", "method": {"name": "r²SCAN+rVV10 by independent particles, moved to HSE06's gap, without excitons, local fields, phonons or spin–orbit coupling", "program": "dft", "known_error": "We have no test on magnets, and in our tests on 54 other crystals with direct gaps over 1.2 eV, it missed the refractive index measured below the gap by 3% on average."}, "notes": ["Spin–orbit coupling, which is left out, splits a partly filled f shell, and may change the gap and this spectrum markedly.", "The onsets share the error of HSE06's gap. We have no test on such magnets, and in our tests on four magnetic dioxides of actinides HSE06 missed the measured gap by 0.3 eV on average.", "Coordinates of k are in the reciprocal axes of the conventional cell.", "The remaining notes are on the crystal's structure and ground state.", "A partly filled 5f shell has several states in r²SCAN, and a calculation can end in one that is up to 0.1 eV per atom above the lowest, with another gap and another ranking of the magnetic orders.", "The ground state's moments on neptunium are the spins alone, without the orbital moments that spin–orbit coupling brings. The real moments on neptunium, and their order, may be quite different, or they may vanish.", "r²SCAN puts the filled 5f levels of neptunium too high and the empty ones too low, so the real gap may be much wider than r²SCAN's, as it was by 1.5 to 2 eV in our tests of three dioxides.", "r²SCAN+rVV10 can choose the wrong magnetic order, or give one to a crystal that really has none."], "caution": "Some of these results are doubtful; see the notes after them.", "structure": {"cell": {"a": 6.122, "c": 27.071}, "sites": [["Tl", "3a", 0, 0, 0], ["Be", "6c", 0, 0, 0.2563], ["Np", "3b", 0, 0, 0.5], ["Cl", "6c", 0, 0, 0.3276], ["Cl", "18f", 0.0205, 0.323, 0.7719]], "relaxed_in": "r²SCAN+rVV10", "starting_structure": "a calculated one from the Alexandria database"}, "values": {"refractive_index_at_long_wavelengths": 1.79, "electronic_permittivity": 3.21, "refractive_index_at_589_nm": 1.82, "refractive_index_at_589_nm_by_polarisation": {"across c": 1.81, "along c": 1.83}, "birefringence_at_long_wavelengths": 0.018, "birefringence_at_589_nm": 0.021, "abbe_number": 42, "onset_of_direct_absorption_at_1_per_μm_eV": 4.96, "onset_above_band_gap_eV": 1.12, "onset_of_direct_absorption_at_10_per_μm_eV": 5.17, "direct_absorption_at_589_nm_per_μm": 0, "efficiency_of_an_ideal_solar_cell_0.5_μm_thick_by_direct_absorption_percent": 0.0}, "ground_state": {"method": "r²SCAN+rVV10", "program": "dft", "energy_above_hull_meV_per_atom": 62, "magnetic_order": "ferromagnetic", "kind_of_order_is_decided_in_this_method": false}, "notes_on_the_results": {"notes": ["Every transition is moved up by 1.94 eV, which makes the least direct gap 3.87 eV, as in HSE06. The band gap in HSE06 is 3.84 eV, and without phonons nothing is absorbed between the two.", "The transition across r²SCAN+rVV10's least direct gap, at the zone-boundary point k = (0, 0, 1.5), is forbidden or nearly so: its Kane energy 2|p|²/m is under 0.01 eV. No transition at that point up to 3.0 eV higher has a mean Kane energy of 1 eV.", "Direct absorption that is under 1 per μm, but can still matter in a thick piece, begins at the least direct gap of 3.87 eV.", "Some polarisation reaches 1 per μm at 4.94 eV, and at 5.09 eV all of them do, a spread of 0.15 eV. By axis, it is first reached at 5.09 eV across c and 4.94 eV along c.", "Up to 11 eV, the mean ε₂, smoothed by 0.1 eV, has peaks of 1.2 at 5.4 eV and 4.4 at 7.9 eV.", "The shift exceeds the gap that it corrects, so the strength of the absorption near the edge is uncertain. Where that absorption is strong, the index is uncertain too, even at long wavelengths. In a magnet one shift for all transitions is crude, and those within an ion's own shell, which colour many such crystals, are missing. With Tl and Np, spin–orbit coupling could lower the edge by anything from almost nothing to about 1.2 eV, and no value from this spectrum is corrected for that. If p, d or f levels of Tl and Np form a band edge, spin–orbit coupling mixes them, which can brighten a weak or forbidden transition, though not one that parity forbids, and can shrink the spread between polarisations. r²SCAN+rVV10 misplaces the f levels of Np, so the transitions from or to them are unreliable.", "The remaining notes are on the crystal's structure and ground state.", "The magnetic order is undecided, since the lowest states are too close to rank with confidence."]}, "run_times": {"this_property": ["HSE06 single point, 2 runs (12 atoms, 32 k-points, spin-polarised): 1.9 to 2.0 min each on 16 vCPUs (Intel Xeon).", "PBEsol+U single point, 2 runs (12 atoms, 16 k-points, spin-polarised): 8 to 14 s each on 4 vCPUs (Intel Xeon).", "PBEsol+U search for the lowest filling of the orbitals (12 atoms, 16 k-points, spin-polarised, light settings): 11 s on 4 vCPUs (Intel Xeon).", "r²SCAN+rVV10 single point with independent-particle optics, 2 runs (12 atoms, 200 k-points, spin-polarised): 96 s (1 k-point for the optics, 34 empty bands) and 4.6 min (66 empty bands, k·p interpolation between the k-points) on 16 vCPUs (Intel Xeon).", "Together these used 2.7 vCPU-hours."]}}